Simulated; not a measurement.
{"formula": "AgZnAlF6", "space_group": "P-31c", "property": "elastic stiffness", "method": {"name": "r²SCAN, from the stresses under strains of about 1% with the atoms relaxed, at 0 K", "program": "dft", "known_error": "In our tests of r²SCAN on semiconductors and insulators without moments, the bulk modulus was typically 6% from the measured one (167 crystals), and the shear modulus 4%, mostly too high (57)."}, "notes": ["The constants are the independent ones, in Voigt's notation, with x along a and y in the plane of a and b.", "The first three moduli are a polycrystal's, as Hill's means of Reuss's and Voigt's bounds, and they give the sound speeds and the Debye temperature. The hydrostatic bulk modulus is a single crystal's, in the limit of zero pressure. The minimum conductivity is Cahill's estimate of what vibrations alone would carry in the same solid fully disordered, at high temperature, and isn't the crystal's.", "An elastically stable crystal can still have unstable vibrations.", "The remaining notes are on the crystal's structure and ground state.", "r²SCAN puts Cu's and Ag's filled d levels too high, so such a compound's gap is typically 1 to 2 eV too narrow, and can close."], "structure": {"cell": {"a": 5.159, "c": 10.248}, "sites": [["Ag", "2b", 0, 0, 0], ["Zn", "2c", "1/3", "2/3", 0.25], ["Al", "2d", "2/3", "1/3", 0.25], ["F", "12i", 0.0313, 0.3894, 0.6501]], "relaxed_in": "r²SCAN", "starting_structure": "a calculated one from the Alexandria database"}, "values": {"bulk_modulus_GPa": 60.5, "shear_modulus_GPa": 18.5, "young_modulus_GPa": 50.3, "poisson_ratio": 0.36, "elastically_stable": true, "elastic_constants_GPa": {"C11": 124, "C12": 75.7, "C13": 42.6, "C33": 53.6, "C44": 15.5, "C15": 6.7}, "density_g_per_cm3": 4.42, "hydrostatic_bulk_modulus_GPa": 51.9, "bulk_modulus_bounds_GPa": [51.9, 69.2], "shear_modulus_bounds_GPa": [16.6, 20.3], "universal_anisotropy_index": 1.5, "bulk_over_shear_modulus": 3.28, "young_moduli_along_x_y_z_GPa": [63.9, 63.9, 35.4], "linear_compressibilities_along_x_y_z_per_TPa": [1.56, 1.56, 16.2], "longitudinal_sound_speed_km_per_s": 4.39, "transverse_sound_speed_km_per_s": 2.04, "mean_sound_speed_km_per_s": 2.3, "debye_temperature_K": 291, "minimum_lattice_thermal_conductivity_W_per_m_K": 0.85}, "ground_state": {"method": "r²SCAN", "program": "dft", "energy_above_hull_meV_per_atom": 32, "magnetic_order": "none"}, "run_times": {"this_property": ["r²SCAN relaxation in a fixed cell for the elastic constants, 5 runs (18 atoms, 108 k-points): from 8 s (1 step) to 19 s (5 steps) on 16 vCPUs (AMD EPYC), summing to 71 s."]}}